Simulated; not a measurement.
{"formula": "Rb2AuAs", "space_group": "Cmcm", "property": "electric field gradients and quadrupole couplings", "method": {"name": "r²SCAN+rVV10", "program": "dft", "known_error": "These runs use's own PAW data, which differ from the ground state's."}, "notes": ["The gradients are for atoms at rest. Vzz is the tensor's principal value of largest size. A coupling is the size of eQVzz/h, for the isotope's tabulated quadrupole moment Q (Stone, IAEA, INDC(NDS)-0833, 2021).", "Spin–orbit coupling is left out, which can move the gradients at and beside Au. In our tests it moved some heavy elements' by next to nothing, and Bi's in Bi₂Se₃ by over half.", "The remaining notes are on the crystal's structure and ground state.", "The gap in r²SCAN+rVV10 is typically 20 to 30% too narrow, by our tests."], "structure": {"cell": {"a": 10.345, "b": 7.727, "c": 6.365}, "sites": [["Rb", "8g", 0.1708, 0.348, 0.25], ["Au", "4a", 0, 0, 0], ["As", "4c", 0, 0.7504, 0.25]], "relaxed_in": "r²SCAN+rVV10", "starting_structure": "a calculated one, made by putting other elements into a structure from the Materials Project or the Crystallography Open Database and relaxing it with the learned potential PET-OMat"}, "values": {"sites": {"Rb": {"Vzz_1e21_V_per_m2": -2.77, "asymmetry": 0.67, "isotope": "87Rb", "quadrupole_coupling_size_MHz": 8.95, "highest_NQR_line_MHz": 4.8}, "Au": {"Vzz_1e21_V_per_m2": -51.9, "asymmetry": 0.05, "Vzz_axis": "towards a neighbouring As", "isotope": "197Au", "quadrupole_coupling_size_MHz": 687, "highest_NQR_line_MHz": 344}, "As": {"Vzz_1e21_V_per_m2": -10.2, "asymmetry": 0.01, "isotope": "75As", "quadrupole_coupling_size_MHz": 76.9, "highest_NQR_line_MHz": 38.4}}}, "ground_state": {"method": "r²SCAN+rVV10", "program": "dft", "energy_above_hull_meV_per_atom": 0, "magnetic_order": "none"}, "notes_on_the_results": {"notes": ["Among the atoms of Au, Vzz lies along 2 different directions.", "By Löwdin's projections in the DFT code, Au's d orbitals hold 9.75 electrons, and dxy + dx²−y² − (dxz + dyz)/2 − dz² is +0.18, with z along the axis of Vzz. These counts move charge from anions to cations, so they compare only between sites with like neighbours, and to about 0.03 electron. A positive imbalance makes Vzz more positive, but uneven p orbitals, which aren't counted, often outweigh it.", "The gradient at Au is less sure than the known error says. Those of linear gold(I) were 11 to 38% too small, and those of square-planar gold(III) up to 1.9 mm/s off, most of all where the measured one is near zero."]}, "run_times": {"this_property": ["r²SCAN+rVV10 single point with electric field gradients (8 atoms, 144 k-points): 21 s on 4 vCPUs (Intel Xeon).", "r²SCAN+rVV10 single point (8 atoms, 144 k-points): 23 s on 4 vCPUs (Intel Xeon).", "Together these used 2.9 vCPU-minutes."]}}